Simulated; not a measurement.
{"formula": "Ti8Ga4C3N", "space_group": "P-3m1", "property": "orbital make-up of the electronic states", "method": {"name": "r²SCAN, with Löwdin's projections of the states", "program": "our DFT code", "known_error": "In our tests on 61 crystals, our DFT code and VASP agreed within 0.05 eV on a centre and 1 point on a share nine times in ten, but another choice of orbitals often changes a share by 10 to 60% of itself, and typically moves a centre by 0.1 eV, or by 0.3 for an early metal's d and 0.7 for a metal's p."}, "notes": ["Our DFT code projects the states on free atoms' orbitals, made orthogonal by Löwdin's method, and our own script averages over energy, so counts and shares are approximate.", "A shell's centre is the mean energy of the middle 80% of its filled states, over all its element's atoms, and its marks are the means around their 10% and 90% points. Its count includes its share of the bonds, so a formally empty shell has one too.", "What a shell has below the lowest energy that is counted, as in the 2s bands of N, O and F, is left out, so its count can be short.", "Energies are from the Fermi level, and states are counted down to −12 eV, or −17 for Ga 4s. A shell may have gaps between its marks, so its centre is a mean and needn't be a level. Weight in a distant band can pull a mark far out, and the centre too.", "Densities of states are of both spins, and are converged to about 5%, except beside narrow peaks and in dips. Those at the Fermi level are averaged over about 0.1 eV, so beside a steep edge they take in its tail.", "The rest of the states lies in shells that aren't named, such as most elements' outer s, or in no orbital, as between the atoms. Most metals' empty p shells aren't projected on, so their neighbours' counts and shares take in part of that weight."], "values": {"filled_shells": {"Ti 3d": {"electrons_per_atom": 2.8, "centre_eV": -2.37, "lower_mark_eV": -6.4, "upper_mark_eV": -0.4}, "Ga 4s": {"electrons_per_atom": 1.2, "centre_eV": -5.97, "lower_mark_eV": -8.7, "upper_mark_eV": -2.6}, "Ga 4p": {"electrons_per_atom": 2.3, "centre_eV": -2.58, "lower_mark_eV": -7.0, "upper_mark_eV": -0.9}, "C 2p": {"electrons_per_atom": 3.3, "centre_eV": -3.45, "lower_mark_eV": -4.8, "upper_mark_eV": -2.3}, "N 2p": {"electrons_per_atom": 4.1, "centre_eV": -5.66, "lower_mark_eV": -6.8, "upper_mark_eV": -4.8}}, "states_at_the_fermi_level_per_eV_per_atom": 0.35, "mean_states_per_eV_per_atom_in_ranges_from_the_fermi_level": {"−1.5 to 0 eV": 0.58, "−0.3 to 0 eV": 0.35, "0 to 0.3 eV": 0.36, "0 to 1.5 eV": 0.5}, "shares_at_the_fermi_level_percent": {"Ti 3d": 85, "Ga 4p": 8, "Ga 4s": 1, "C 2p": 1, "the rest": 4}, "states_at_the_fermi_level_per_eV_per_atom_of_its_element": {"Ti 3d": 0.6, "Ga 4s": 0.02, "Ga 4p": 0.12, "C 2p": 0.023, "N 2p": 0.016}}, "structure": {"cell": {"a": 3.057, "c": 26.567}, "sites": [["Ti", "2d", "1/3", "2/3", 0.0431], ["Ti", "2d", "1/3", "2/3", 0.2085], ["Ti", "2d", "1/3", "2/3", 0.5419], ["Ti", "2d", "1/3", "2/3", 0.7053], ["Ga", "2d", "1/3", "2/3", 0.3767], ["Ga", "2d", "1/3", "2/3", 0.8743], ["C", "1a", 0, 0, 0], ["C", "2c", 0, 0, 0.2515], ["N", "1b", 0, 0, 0.5]], "relaxed_in": "r²SCAN", "starting_structure": "a calculated one, made by putting other elements into a structure from the Materials Project or the Crystallography Open Database and relaxing it with the learned potential PET-OMat"}, "ground_state": {"method": "r²SCAN", "program": "our DFT code", "energy_above_hull_meV_per_atom": 1, "magnetic_order": "none"}, "notes_on_the_results": {"notes": ["Within 1.5 eV of the Fermi level the density of states, per eV and atom and averaged over about 0.1 eV, is highest (0.92) at −1.40 eV. It stays above half of that from −2.03 to −0.58 eV, which reaches beyond those 1.5 eV. Within 1.5 eV of the Fermi level it is lowest (0.35) at −0.05 eV."]}, "run_times": {"this_property": ["Our DFT code, r²SCAN single point with density of states (16 atoms, 507 k-points, 1,875-point k-mesh for the density of states): 47 s on 16 vCPUs (AMD EPYC)."]}}